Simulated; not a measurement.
{"formula": "Pd4Cu3As2", "space_group": "P-3m1", "property": "optical response and colour of a metal", "method": {"name": "r²SCAN", "program": "dft", "known_error": "In our tests on 21 metals, its reflectance near 633 nm missed the measured one by 4 percentage points in the median, but by 19 to 28 in copper, TiN and AuAl₂, and in an earlier test by 38 in VN."}, "notes": ["The spectrum is that of independent particles, without local fields or spin–orbit coupling. The free electrons' damping isn't calculated, but taken as 0.1 eV. The transitions between bands are smeared by 0.1 eV, and their lifetimes, which would smooth peaks and dips, are left out.", "A reflectance is a flat surface's at normal incidence, and the colour is that of its mirror reflection in daylight. They and ε are means over polarisations. The film is free-standing and has that mean ε, and the sunlight is AM1.5G. The sphere is far smaller than the wavelength, and a value for a range is a mean over photon energy.", "r²SCAN puts the filled d bands of Cu too high, so any transitions from them begin too low, in a true metal by some tenths of an eV.", "The lowest plasmon is taken as the first energy at which ε₁ rises through zero with an ε₂ under 2, or under 5 if that zero is sharp. The strongest peak of energy loss can lie far higher. Over 8 eV ε₁ often grazes zero, so the plasmon can be many eV wide, and another zero could have counted. Its energy hasn't been tested against measurement."], "structure": {"cell": {"a": 4.234, "c": 8.172}, "sites": [["Pd", "2c", 0, 0, 0.3316], ["Pd", "2d", "1/3", "2/3", 0.128], ["Cu", "1a", 0, 0, 0], ["Cu", "2d", "1/3", "2/3", 0.4863], ["As", "2d", "1/3", "2/3", 0.7916]], "relaxed_in": "r²SCAN", "starting_structure": "a calculated one from the Alexandria database"}, "values": {"unscreened_plasma_energy_of_free_electrons_eV": 5.34, "least_unscreened_plasma_energy_over_polarisations_eV": 3.43, "polarisation_of_plasmon_and_onset": "across c", "lowest_plasmon_eV": 12.99, "interband_onset_eV": null, "reflectance_percent": {"450 nm": 47, "550 nm": 51, "633 nm": 51, "650 nm": 53}, "permittivity_at_633_nm": {"ε1": -2.2, "ε2": 14}, "interband_ε2": {"0.5 eV": 63, "0.75 eV": 43, "1 eV": 31, "1.25 eV": 17, "1.5 eV": 16, "2 eV": 14, "3 eV": 11, "5 eV": 6.8}, "plasmonic_quality_−ε1/ε2_at_633_nm": 0.16, "colour_CIELAB": {"L*": 76, "a*": -2, "b*": 3, "C*": 4}, "sunlight_absorbed_by_an_opaque_piece_percent": 38, "daylight_through_a_10_nm_film_percent": 29, "width_of_hyperbolic_range_eV": 0.0, "absorption_of_a_small_sphere_in_water_um2_per_um3": {"400 to 700 nm": 19, "700 to 1350 nm": 6.3}, "mean_interband_ε2_from_800_to_2500_nm": 31}, "ground_state": {"method": "r²SCAN", "program": "dft", "energy_above_hull_meV_per_atom": 76, "magnetic_order": "none"}, "notes_on_the_results": {"notes": ["The free electrons' plasma energy is 5.34 eV (6.1 across c and 3.4 along c). The plasmon is given for light polarised across c, where the crystal conducts best. That polarisation's ε₁ first rises through zero at 2.71 eV, but with an ε₂ of 13 that is too damped to count as a plasmon. The lowest zero that is sharp, or has little loss, is the plasmon at 12.99 eV.", "For light polarised across c, the ε₂ of the transitions between bands is already over 1 at 0.3 eV, the lowest energy that is looked at, so no onset is given. A clear window, in which it stays under 1 just above the plasmon, is looked for only where the plasmon lies under 5 eV.", "The absorption of a small sphere of it in water has no strong, clear peak between 0.5 and 5 eV, but rises to 67 μm² per μm³ by 5 eV. The sphere's plasmon needs ε₁ near −3.5 and a small ε₂.", "From 4.43 eV to 5.04 eV, ε₁ is negative for one polarisation and positive for another, and that is the widest of several such stretches. But to count as hyperbolic it has to be larger in size than ε₂ in both, and no such range is 0.05 eV wide. Within that stretch it comes nearest at 4.92 eV, where ε is −1.0 + 6.5i across c and 0.28 + 7.8i along c.", "The remaining notes are on the crystal's structure and ground state.", "The crystal's relaxation began in space group C2/m with 9 atoms in the primitive cell, and ended within 0.03 Å of the higher symmetry of space group P-3m1."]}, "run_times": {"this_property": ["r²SCAN single point with independent-particle optics (9 atoms, 500 k-points, 142 bands, k·p interpolation between the k-points): 3.5 min on 4 vCPUs (AMD EPYC)."]}}